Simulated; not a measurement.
{"formula": "Zr3Zn4", "space_group": "I4/mmm", "property": "orbital make-up of the electronic states", "method": {"name": "r²SCAN, with Löwdin's projections of the states", "program": "our DFT code", "known_error": "In our tests on 61 crystals, our DFT code and VASP agreed within 0.05 eV on a centre and 1 point on a share nine times in ten, but another choice of orbitals often changes a share by 10 to 60% of itself, and typically moves a centre by 0.1 eV, or by 0.3 for an early metal's d and 0.7 for a metal's p."}, "notes": ["Our DFT code projects the states on free atoms' orbitals, made orthogonal by Löwdin's method, and our own script averages over energy, so counts and shares are approximate.", "A shell's centre is the mean energy of the middle 80% of its filled states, over all its element's atoms, and its marks are the means around their 10% and 90% points. Its count includes its share of the bonds, so a formally empty shell has one too.", "In our tests against measurement (in arXiv:1505.05245 and arXiv:2007.11150), r²SCAN put the d states of Zn and Cd 1.6 to 3.2 eV too high.", "Energies are from the Fermi level, and states are counted down to −17 eV. A shell may have gaps between its marks, so its centre is a mean and needn't be a level. Weight in a distant band can pull a mark far out, and the centre too.", "Densities of states are of both spins, and are converged to about 5%, except beside narrow peaks and in dips. Those at the Fermi level are averaged over about 0.1 eV, so beside a steep edge they take in its tail.", "The rest of the states lies in shells that aren't named, such as most elements' outer s, or in no orbital, as between the atoms. Most metals' empty p shells aren't projected on, so their neighbours' counts and shares take in part of that weight."], "structure": {"cell": {"a": 3.051, "c": 26.763}, "sites": [["Zr", "2a", 0, 0, 0], ["Zr", "4e", 0, 0, 0.2939], ["Zn", "4e", 0, 0, 0.1289], ["Zn", "4e", 0, 0, 0.4264]], "relaxed_in": "r²SCAN", "starting_structure": "a calculated one from the Alexandria database"}, "values": {"filled_shells": {"Zr 4d": {"electrons_per_atom": 3.4, "centre_eV": -1.52, "lower_mark_eV": -4.0, "upper_mark_eV": -0.3}, "Zn 3d": {"electrons_per_atom": 10.0, "centre_eV": -7.5, "lower_mark_eV": -8.0, "upper_mark_eV": -7.1}}, "states_at_the_fermi_level_per_eV_per_atom": 0.56, "mean_states_per_eV_per_atom_in_ranges_from_the_fermi_level": {"−1.5 to 0 eV": 0.74, "−0.3 to 0 eV": 0.59, "0 to 0.3 eV": 0.54, "0 to 1.5 eV": 0.51}, "shares_at_the_fermi_level_percent": {"Zr 4d": 76, "Zn 3d": 1, "the rest": 23}, "states_at_the_fermi_level_per_eV_per_atom_of_its_element": {"Zr 4d": 1.0, "Zn 3d": 0.009}}, "ground_state": {"method": "r²SCAN", "program": "our DFT code", "energy_above_hull_meV_per_atom": 133, "magnetic_order": "none"}, "notes_on_the_results": {"notes": ["Within 1.5 eV of the Fermi level the density of states, per eV and atom and averaged over about 0.1 eV, is highest (1.06) at −0.75 eV. It stays above half of that from −2.18 to +0.18 eV, which reaches beyond those 1.5 eV. Within 1.5 eV of the Fermi level it is lowest (0.35) at +1.40 eV."]}, "run_times": {"this_property": ["Our DFT code, r²SCAN single point with density of states (7 atoms, 12×12×12 k-mesh, 22×22×22 k-mesh for the density of states): 50 s on 16 vCPUs (Intel Xeon)."]}}